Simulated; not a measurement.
{"formula": "BaYAgS3", "space_group": "Cmcm", "property": "band gap under pressure", "method": {"name": "r²SCAN, from cells of slightly less and more volume with the shape and atoms relaxed, at 0 K", "program": "dft", "known_error": "In our tests of r²SCAN on nine mostly stiff crystals without moments, the gap's dE/d ln V was on average 1.0 eV from the measured one and its dE/dP 7 meV per GPa, though a soft crystal's error per GPa can be many times that."}, "notes": ["The remaining notes are on the crystal's structure and ground state.", "r²SCAN puts Cu's and Ag's filled d levels too high, so such a compound's gap is typically 0.6 to 1.1 eV too narrow, and can close."], "caution": "Some of these results are doubtful; see the notes after them.", "values": {"gap_slope_with_pressure_meV_per_GPa": -23.6, "gap_slope_with_log_volume_eV": 1.29, "least_direct_gap_slope_with_log_volume_eV": 0.31, "hydrostatic_bulk_modulus_GPa": 54.4}, "structure": {"cell": {"a": 4.131, "b": 13.728, "c": 10.35}, "sites": [["Ag", "4c", 0, 0.4682, 0.25], ["Ba", "4c", 0, 0.7462, 0.25], ["Y", "4a", 0, 0, 0], ["S", "4c", 0, 0.076, 0.25], ["S", "8f", 0, 0.3666, 0.05]], "relaxed_in": "r²SCAN", "starting_structure": "a calculated one from the Alexandria database"}, "ground_state": {"method": "r²SCAN", "program": "dft", "energy_above_hull_meV_per_atom": 0, "band_gap_eV": 1.99, "magnetic_order": "none"}, "notes_on_the_results": {"notes": ["With 2% less and more volume (steps of 0.02 in ln V), and the shape and atoms relaxed, the pressure changes by +1.14 and −1.04 GPa, which is a bulk modulus of 54.4 GPa. Each 1% of volume changes a by 0.27%, b by 0.41% and c by 0.32%.", "The r²SCAN gap changes by −27 meV when squeezed and by +24 meV when stretched, so dE/d ln V is 1.29 eV and dE/dP is −23.6 meV per GPa.", "The least direct gap changes by −7 meV when squeezed and by +6 meV when stretched, so its dE/d ln V is 0.31 eV and its dE/dP is −5.8 meV per GPa.", "A slope of under 1 eV in the volume is within the method's error, so even its sign is unsure."]}, "run_times": {"this_property": ["r²SCAN relaxation in a fixed cell, 6 runs (12 atoms, 144 k-points): from 15 s (4 steps) to 23 s (2 steps) on 16 vCPUs, summing to 1.8 min.", "r²SCAN single point with band energies, 3 runs (12 atoms, 48 k-points, bands at 31 k-points): 14 to 15 s each on 4 vCPUs (AMD EPYC), summing to 43 s.", "Together these used 31 vCPU-minutes."]}}